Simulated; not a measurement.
{"material": "RuAl on 3C-SiC(110)", "family": "contacts to silicon carbide", "design": {"semiconductor": "3C-SiC", "face": "(110)", "contact": "RuAl"}, "name": "RuAl on 3C-SiC(110)", "semiconductor": "3C-SiC", "semiconductor_face": "(110)", "contact": "RuAl", "contact_structure": "CsCl type", "contact_space_group": "Pm-3m", "spin": "none, so any magnetic order is left out", "terminating_element": null, "segregated_element": null, "method": "Periodic cells of alternating semiconductor and contact, each with two interfaces and its own orientation of the contact, which takes the strain. The learned potential PET-MAD chose each cell's endings and arrangement. Our DFT code then relaxed all but the semiconductor's middle in r²SCAN (PAW, 480 eV). A barrier joins r²SCAN's Fermi level to the bulk's HSE06 band edges through the electrostatic potential in that middle, with spin–orbit coupling in the valence edge. It and the interface energy are means of the cell's two interfaces. The interface energy is against the bulk semiconductor and the strained contact, whose strain energy is the learned potential's, at the chemical potentials given, which are in the middle of any range that is left free, and against the pure element for any added atoms. That with no reservoir has each cell at the potentials that favour it least, of those that the two crystals allow. A relaxation has settled once its forces are under 0.12 eV/Å and the next step promises under 0.03 eV, or once they are under 0.35 eV/Å and two steps have gained under 0.03 eV.", "check_against_measurements": {"summary": "This method failed its comparison with measurements on such contacts. Against 8 published barriers of cleanly laid or reacted contacts on bare 6H-SiC, it was 0.39 eV off (root mean square), and 0.18 eV too high on average. Seven more, on oxygen-covered 3C-SiC, were 0.71 eV too low. Over all 15, the difference between two contacts was 0.51 eV off, which is worse than the 0.41 eV of predicting none, and had the right sign in only 12 of 23 pairs that differ by 0.2 eV or more. Most compounds, and interface energies, are unchecked. The calculated gaps are 0.11 to 0.14 eV under the measured ones in Hara's thesis (Kyoto University). So these values are this method's, and aren't known to be a real contact's.", "properties": {}}, "notes": ["every interface is clean and at 0 K; the search lets the outer 3 to 4 Å of each crystal mix, which for a reactive metal can take up most or all of the contact, as that may be only 11 Å thick", "the search is short and can miss the lowest arrangement, and the barriers have no image lowering or band bending", "the k-mesh is shifted to leave out the zone's centre, so states at a band's very edge aren't sampled; a negative barrier means that the Fermi level lies in the band, and its size is rough", "VASP supplied the band edges' small steps from the k-mesh to the true extrema, and the spin–orbit shift"], "electron_barrier_eV": 0.37, "hole_barrier_eV": 1.86, "hse06_band_gap_eV": 2.22, "interface_energy_J_per_m2": 1.82, "interface_energy_with_no_reservoir_J_per_m2": 2.36, "values_are": "means over the cells", "cells_without_a_result": 0, "barrier_standard_error_eV": 0.19, "barrier_standard_error_is": "from the 0.27 eV by which such a contact's cells usually scatter", "chemical_potentials_against_the_elements_eV": {"Si": -0.36, "C": -0.36, "Ru": -0.71, "Al": -0.71}, "cells": [{"contact_face": "(110)", "contact_strains_percent": [3.2, 3.2], "area_angstrom2": 26.8, "formula": "C20Al14Ru14Si24", "electron_barrier_eV": 0.28, "hole_barrier_eV": 1.94, "interface_energy_J_per_m2": 1.75, "k_mesh": [6, 6, 1], "largest_force_eV_per_angstrom": 0.103, "relaxation_settled": true, "thickest_mixed_layer_angstrom": 0.0, "contact_atoms": 28, "contact_atoms_over_3.6_angstrom_from_the_semiconductors": 20, "structure_from_the_learned_potential": {"lattice_angstrom": [[3.079, 4.354, 0.0], [-3.079, 4.354, 0.0], [1.522, 2.179, 32.585]], "species": ["Al", "Al", "Ru", "Ru", "Al", "Al", "Ru", "Ru", "Si", "Si", "Si", "Si", "C", "C", "Si", "C", "Si", "C", "Si", "C", "Si", "C", "Si", "C", "Si", "C", "Si", "C", "Si", "C", "Si", "C", "Si", "C", "Si", "C", "Si", "C", "Si", "C", "Si", "C", "Si", "C", "Si", "C", "C", "C", "Si", "Si", "Si", "Si", "Ru", "Ru", "Al", "Al", "Ru", "Ru", "Al", "Al", "Ru", "Al", "Ru", "Al", "Ru", "Al", "Ru", "Al", "Ru", "Al", "Ru", "Al"], "cartesian_positions_angstrom": [[1.549, 3.059, -12.173], [-1.529, 3.059, -12.173], [0.011, 0.884, -12.156], [0.011, 5.238, -12.156], [-1.53, 5.217, -10.277], [1.548, 5.217, -10.277], [0.007, 7.457, -9.775], [0.007, 3.103, -9.775], [1.548, 2.359, -8.248], [-1.531, 2.358, -8.248], [-0.001, 4.32, -7.013], [-0.001, 8.674, -7.013], [1.538, 5.434, -6.914], [-1.54, 5.434, -6.913], [-1.538, 6.528, -5.37], [0.002, 7.615, -5.418], [-1.537, 2.174, -5.371], [0.002, 3.262, -5.418], [-3.079, 4.354, -3.848], [-1.539, 5.442, -3.848], [0.0, 4.354, -3.848], [1.539, 5.442, -3.848], [-1.539, 6.531, -2.309], [0.0, 7.619, -2.309], [-1.539, 2.177, -2.309], [0.0, 3.265, -2.309], [-3.079, 4.354, -0.77], [-1.539, 5.442, -0.77], [0.0, 4.354, -0.77], [1.539, 5.442, -0.77], [-1.539, 6.531, 0.77], [0.0, 7.619, 0.77], [-1.539, 2.177, 0.77], [0.0, 3.265, 0.77], [-3.079, 4.354, 2.309], [-1.539, 5.442, 2.309], [0.0, 4.354, 2.309], [1.539, 5.442, 2.309], [-1.539, 6.531, 3.848], [0.0, 7.619, 3.848], [-1.539, 2.177, 3.848], [0.0, 3.265, 3.848], [-3.078, 4.351, 5.372], [-1.539, 5.439, 5.418], [0.0, 4.351, 5.372], [1.54, 5.439, 5.418], [-0.001, 7.61, 6.916], [-0.0, 3.256, 6.916], [-1.539, 6.496, 7.014], [1.539, 6.496, 7.014], [-0.008, 0.186, 8.247], [-0.008, 4.54, 8.247], [-1.547, 5.274, 9.781], [1.532, 5.274, 9.781], [-0.005, 7.387, 10.273], [-0.005, 3.033, 10.273], [-1.543, 3.06, 12.155], [1.536, 3.06, 12.155], [-0.004, 0.88, 12.17], [-0.004, 5.233, 12.17], [-1.544, 5.238, 14.222], [-0.004, 7.414, 14.244], [1.535, 5.238, 14.222], [-0.004, 3.061, 14.244], [-1.545, 3.063, 16.292], [-0.005, 5.239, 16.292], [1.534, 3.063, 16.292], [-0.005, 0.885, 16.292], [1.533, 5.24, 18.362], [-0.006, 3.064, 18.339], [-1.545, 5.24, 18.362], [-0.006, 7.417, 18.339]]}, "structure_relaxed_in_r2scan": {"lattice_angstrom": [[3.079, 4.354, 0.0], [-3.079, 4.354, 0.0], [1.529, 2.175, 32.568]], "species": ["Al", "Al", "Ru", "Ru", "Al", "Al", "Ru", "Ru", "Si", "Si", "Si", "Si", "C", "C", "Si", "C", "Si", "C", "Si", "C", "Si", "C", "Si", "C", "Si", "C", "Si", "C", "Si", "C", "Si", "C", "Si", "C", "Si", "C", "Si", "C", "Si", "C", "Si", "C", "Si", "C", "Si", "C", "C", "C", "Si", "Si", "Si", "Si", "Ru", "Ru", "Al", "Al", "Ru", "Ru", "Al", "Al", "Ru", "Al", "Ru", "Al", "Ru", "Al", "Ru", "Al", "Ru", "Al", "Ru", "Al"], "cartesian_positions_angstrom": [[1.547, 3.06, -12.161], [-1.532, 3.06, -12.161], [0.008, 0.89, -12.153], [0.008, 5.244, -12.153], [-1.532, 5.18, -10.248], [1.547, 5.18, -10.248], [0.005, 7.4, -9.838], [0.005, 3.046, -9.837], [1.544, 2.438, -8.222], [-1.535, 2.438, -8.222], [0.001, 4.323, -6.995], [0.001, 8.677, -6.995], [1.54, 5.45, -6.93], [-1.538, 5.45, -6.93], [-1.538, 6.531, -5.379], [0.001, 7.617, -5.397], [-1.538, 2.177, -5.379], [0.001, 3.263, -5.397], [-3.079, 4.354, -3.848], [-1.539, 5.442, -3.848], [0.0, 4.354, -3.848], [1.539, 5.442, -3.848], [-1.539, 6.531, -2.309], [0.0, 7.619, -2.309], [-1.539, 2.177, -2.309], [0.0, 3.265, -2.309], [-3.079, 4.354, -0.77], [-1.539, 5.442, -0.77], [0.0, 4.354, -0.77], [1.539, 5.442, -0.77], [-1.539, 6.531, 0.77], [0.0, 7.619, 0.77], [-1.539, 2.177, 0.77], [0.0, 3.265, 0.77], [-3.079, 4.354, 2.309], [-1.539, 5.442, 2.309], [0.0, 4.354, 2.309], [1.539, 5.442, 2.309], [-1.539, 6.531, 3.848], [0.0, 7.619, 3.848], [-1.539, 2.177, 3.848], [0.0, 3.265, 3.848], [-3.079, 4.355, 5.379], [-1.539, 5.441, 5.397], [-0.0, 4.355, 5.379], [1.539, 5.441, 5.397], [0.001, 7.626, 6.929], [0.001, 3.272, 6.929], [-1.538, 6.499, 6.996], [1.54, 6.499, 6.996], [0.0, 0.261, 8.221], [0.0, 4.615, 8.221], [-1.539, 5.224, 9.837], [1.539, 5.224, 9.837], [-0.0, 7.356, 10.247], [-0.0, 3.002, 10.247], [-1.54, 3.067, 12.153], [1.538, 3.067, 12.153], [-0.001, 0.883, 12.16], [-0.001, 5.237, 12.16], [-1.541, 5.242, 14.209], [-0.002, 7.419, 14.234], [1.538, 5.242, 14.209], [-0.002, 3.065, 14.234], [-1.541, 3.069, 16.285], [-0.002, 5.242, 16.285], [1.537, 3.069, 16.285], [-0.002, 0.888, 16.285], [1.537, 5.241, 18.36], [-0.002, 3.065, 18.335], [-1.542, 5.241, 18.36], [-0.002, 7.418, 18.335]]}}, {"contact_face": "(100)", "contact_strains_percent": [3.2, -2.7], "area_angstrom2": 53.6, "formula": "C48Al30Ru24Si48", "electron_barrier_eV": 0.45, "hole_barrier_eV": 1.77, "interface_energy_J_per_m2": 1.9, "k_mesh": [4, 4, 1], "largest_force_eV_per_angstrom": 0.075, "relaxation_settled": true, "thickest_mixed_layer_angstrom": 0.0, "contact_atoms": 54, "contact_atoms_over_3.6_angstrom_from_the_semiconductors": 34, "structure_from_the_learned_potential": {"lattice_angstrom": [[6.157, 0.0, 0.0], [0.0, 8.707, 0.0], [-1.549, -2.164, 32.395]], "species": ["Al", "Al", "Al", "Al", "Al", "Al", "Ru", "Ru", "Ru", "Ru", "Ru", "Ru", "Al", "Al", "Al", "Al", "Al", "Al", "Si", "C", "C", "Si", "C", "C", "Si", "Si", "Si", "Si", "C", "C", "C", "C", "Si", "Si", "Si", "C", "Si", "C", "Si", "C", "Si", "C", "Si", "C", "Si", "C", "Si", "C", "Si", "C", "Si", "C", "Si", "C", "Si", "C", "Si", "C", "Si", "C", "Si", "C", "Si", "C", "Si", "C", "Si", "C", "Si", "C", "Si", "C", "Si", "C", "Si", "C", "Si", "C", "Si", "C", "Si", "C", "Si", "C", "Si", "C", "Si", "C", "Si", "C", "Si", "C", "Si", "C", "Si", "C", "Si", "C", "Si", "Si", "C", "C", "C", "C", "Si", "Si", "Si", "Si", "C", "C", "Si", "Si", "C", "C", "Al", "Al", "Al", "Al", "Al", "Al", "Ru", "Ru", "Ru", "Ru", "Ru", "Ru", "Al", "Al", "Al", "Al", "Al", "Al", "Ru", "Ru", "Ru", "Ru", "Ru", "Ru", "Al", "Al", "Al", "Al", "Al", "Al", "Ru", "Ru", "Ru", "Ru", "Ru", "Ru"], "cartesian_positions_angstrom": [[3.084, 6.079, -13.338], [0.005, 6.079, -13.338], [3.085, 0.35, -13.188], [0.006, 0.35, -13.188], [3.084, 3.12, -13.172], [0.005, 3.12, -13.172], [1.544, 7.538, -11.867], [4.622, 7.538, -11.867], [1.543, 4.65, -11.822], [4.622, 4.65, -11.822], [1.541, 1.685, -11.397], [4.62, 1.685, -11.397], [0.004, 6.115, -10.511], [3.082, 6.115, -10.511], [0.002, 3.361, -10.355], [3.08, 3.361, -10.355], [3.081, 0.089, -10.235], [0.003, 0.089, -10.235], [1.539, 2.182, -8.472], [-0.002, 7.667, -8.486], [3.077, 7.667, -8.486], [4.617, 2.182, -8.472], [3.078, 3.215, -8.4], [-0.001, 3.214, -8.4], [4.617, 6.622, -8.386], [1.538, 6.623, -8.386], [0.0, 4.348, -6.958], [3.078, 4.348, -6.958], [4.617, 5.442, -6.936], [1.539, 5.443, -6.936], [1.538, 1.062, -6.939], [4.617, 1.062, -6.939], [-0.001, 0.003, -6.925], [3.078, 0.003, -6.925], [4.618, 6.531, -5.381], [3.079, 3.273, -5.391], [4.618, 2.182, -5.396], [3.078, 7.616, -5.386], [1.539, 6.532, -5.38], [6.158, 3.273, -5.391], [1.54, 2.182, -5.396], [6.157, 7.616, -5.386], [0.0, 0.0, -3.848], [4.618, 5.442, -3.848], [0.0, 4.354, -3.848], [4.618, 1.088, -3.848], [3.079, 0.0, -3.848], [1.539, 5.442, -3.848], [3.079, 4.354, -3.848], [1.539, 1.088, -3.848], [1.539, 2.177, -2.309], [0.0, 7.619, -2.309], [1.539, 6.531, -2.309], [0.0, 3.265, -2.309], [4.618, 2.177, -2.309], [3.079, 7.619, -2.309], [4.618, 6.531, -2.309], [3.079, 3.265, -2.309], [3.079, 4.354, -0.77], [1.539, 1.088, -0.77], [3.079, 0.0, -0.77], [1.539, 5.442, -0.77], [6.157, 4.354, -0.77], [4.618, 1.088, -0.77], [6.157, 0.0, -0.77], [4.618, 5.442, -0.77], [4.618, 6.531, 0.77], [3.079, 3.265, 0.77], [4.618, 2.177, 0.77], [3.079, 7.619, 0.77], [1.539, 6.531, 0.77], [0.0, 3.265, 0.77], [1.539, 2.177, 0.77], [0.0, 7.619, 0.77], [0.0, 0.0, 2.309], [4.618, 5.442, 2.309], [0.0, 4.354, 2.309], [4.618, 1.088, 2.309], [3.079, 0.0, 2.309], [1.539, 5.442, 2.309], [3.079, 4.354, 2.309], [1.539, 1.088, 2.309], [1.539, 2.177, 3.848], [0.0, 7.619, 3.848], [1.539, 6.531, 3.848], [0.0, 3.265, 3.848], [4.618, 2.177, 3.848], [3.079, 7.619, 3.848], [4.618, 6.531, 3.848], [3.079, 3.265, 3.848], [3.079, 4.354, 5.381], [1.539, 1.096, 5.39], [3.079, 0.005, 5.396], [1.54, 5.439, 5.386], [0.0, 4.355, 5.38], [4.618, 1.096, 5.39], [0.0, 0.005, 5.396], [4.618, 5.438, 5.386], [1.539, 6.534, 6.926], [4.617, 6.533, 6.926], [3.078, 7.592, 6.938], [-0.0, 7.591, 6.938], [3.078, 3.265, 6.934], [-0.001, 3.266, 6.934], [4.618, 2.17, 6.958], [1.539, 2.17, 6.958], [3.08, 4.441, 8.384], [0.001, 4.441, 8.384], [4.617, 1.035, 8.398], [1.539, 1.035, 8.398], [3.078, 0.001, 8.473], [-0.001, 0.002, 8.473], [1.54, 5.485, 8.487], [4.618, 5.485, 8.487], [1.54, 6.634, 10.233], [4.619, 6.634, 10.233], [4.618, 1.198, 10.352], [1.54, 1.198, 10.352], [1.539, 3.957, 10.503], [4.618, 3.957, 10.503], [-0.001, 8.23, 11.4], [3.078, 8.23, 11.4], [0.001, 2.49, 11.813], [3.079, 2.49, 11.813], [-0.0, 5.377, 11.865], [3.078, 5.377, 11.865], [1.54, 0.959, 13.166], [4.618, 0.959, 13.166], [1.539, 6.894, 13.187], [4.618, 6.894, 13.187], [1.539, 3.917, 13.333], [4.617, 3.917, 13.333], [-0.002, 2.44, 14.724], [-0.001, 8.277, 14.661], [-0.002, 5.394, 14.742], [3.077, 2.44, 14.724], [3.078, 8.277, 14.661], [3.077, 5.394, 14.742], [1.537, 3.909, 16.196], [1.537, 0.994, 16.195], [1.537, 6.854, 16.196], [4.616, 3.909, 16.196], [4.616, 0.994, 16.195], [4.616, 6.854, 16.196], [-0.003, 2.439, 17.665], [-0.003, 8.276, 17.73], [-0.004, 5.394, 17.653], [3.075, 2.439, 17.665], [3.076, 8.276, 17.73], [3.075, 5.394, 17.653]]}, "structure_relaxed_in_r2scan": {"lattice_angstrom": [[6.157, 0.0, 0.0], [0.0, 8.707, 0.0], [-1.54, -2.199, 32.217]], "species": ["Al", "Al", "Al", "Al", "Al", "Al", "Ru", "Ru", "Ru", "Ru", "Ru", "Ru", "Al", "Al", "Al", "Al", "Al", "Al", "Si", "C", "C", "Si", "C", "C", "Si", "Si", "Si", "Si", "C", "C", "C", "C", "Si", "Si", "Si", "C", "Si", "C", "Si", "C", "Si", "C", "Si", "C", "Si", "C", "Si", "C", "Si", "C", "Si", "C", "Si", "C", "Si", "C", "Si", "C", "Si", "C", "Si", "C", "Si", "C", "Si", "C", "Si", "C", "Si", "C", "Si", "C", "Si", "C", "Si", "C", "Si", "C", "Si", "C", "Si", "C", "Si", "C", "Si", "C", "Si", "C", "Si", "C", "Si", "C", "Si", "C", "Si", "C", "Si", "C", "Si", "Si", "C", "C", "C", "C", "Si", "Si", "Si", "Si", "C", "C", "Si", "Si", "C", "C", "Al", "Al", "Al", "Al", "Al", "Al", "Ru", "Ru", "Ru", "Ru", "Ru", "Ru", "Al", "Al", "Al", "Al", "Al", "Al", "Ru", "Ru", "Ru", "Ru", "Ru", "Ru", "Al", "Al", "Al", "Al", "Al", "Al", "Ru", "Ru", "Ru", "Ru", "Ru", "Ru"], "cartesian_positions_angstrom": [[3.079, 6.367, -13.249], [0.0, 6.367, -13.249], [3.079, 0.741, -13.124], [0.0, 0.741, -13.124], [3.079, 3.483, -13.032], [0.0, 3.483, -13.032], [1.54, 7.889, -11.909], [4.618, 7.889, -11.909], [1.54, 5.02, -11.6], [4.618, 5.02, -11.6], [1.539, 1.98, -11.296], [4.618, 1.98, -11.296], [0.0, 6.544, -10.502], [3.079, 6.544, -10.502], [0.0, 3.651, -10.247], [3.079, 3.651, -10.247], [3.079, 0.35, -10.222], [0.0, 0.35, -10.222], [1.539, 2.238, -8.514], [0.0, 7.639, -8.534], [3.079, 7.639, -8.534], [4.618, 2.238, -8.514], [3.079, 3.254, -8.347], [-0.0, 3.254, -8.347], [4.618, 6.585, -8.368], [1.539, 6.585, -8.368], [0.0, 4.35, -6.911], [3.078, 4.35, -6.911], [4.618, 5.448, -6.912], [1.539, 5.448, -6.912], [1.539, 1.062, -6.976], [4.617, 1.062, -6.976], [-0.0, 0.005, -6.953], [3.078, 0.005, -6.953], [4.618, 6.543, -5.373], [3.079, 3.262, -5.376], [4.618, 2.167, -5.408], [3.078, 7.625, -5.398], [1.539, 6.543, -5.373], [6.157, 3.262, -5.376], [1.54, 2.167, -5.408], [6.157, 7.625, -5.398], [0.0, 0.0, -3.848], [4.618, 5.442, -3.848], [0.0, 4.354, -3.848], [4.618, 1.088, -3.848], [3.079, 0.0, -3.848], [1.539, 5.442, -3.848], [3.079, 4.354, -3.848], [1.539, 1.088, -3.848], [1.539, 2.177, -2.309], [0.0, 7.619, -2.309], [1.539, 6.531, -2.309], [0.0, 3.265, -2.309], [4.618, 2.177, -2.309], [3.079, 7.619, -2.309], [4.618, 6.531, -2.309], [3.079, 3.265, -2.309], [3.079, 4.354, -0.77], [1.539, 1.088, -0.77], [3.079, 0.0, -0.77], [1.539, 5.442, -0.77], [6.157, 4.354, -0.77], [4.618, 1.088, -0.77], [6.157, 0.0, -0.77], [4.618, 5.442, -0.77], [4.618, 6.531, 0.77], [3.079, 3.265, 0.77], [4.618, 2.177, 0.77], [3.079, 7.619, 0.77], [1.539, 6.531, 0.77], [0.0, 3.265, 0.77], [1.539, 2.177, 0.77], [0.0, 7.619, 0.77], [0.0, 0.0, 2.309], [4.618, 5.442, 2.309], [0.0, 4.354, 2.309], [4.618, 1.088, 2.309], [3.079, 0.0, 2.309], [1.539, 5.442, 2.309], [3.079, 4.354, 2.309], [1.539, 1.088, 2.309], [1.539, 2.177, 3.848], [0.0, 7.619, 3.848], [1.539, 6.531, 3.848], [0.0, 3.265, 3.848], [4.618, 2.177, 3.848], [3.079, 7.619, 3.848], [4.618, 6.531, 3.848], [3.079, 3.265, 3.848], [3.078, 4.364, 5.374], [1.539, 1.083, 5.374], [3.079, -0.012, 5.409], [1.539, 5.447, 5.398], [-0.0, 4.364, 5.374], [4.618, 1.083, 5.374], [-0.0, -0.012, 5.409], [4.618, 5.447, 5.398], [1.539, 6.53, 6.955], [4.618, 6.53, 6.955], [3.078, 7.588, 6.976], [-0.0, 7.588, 6.976], [3.079, 3.266, 6.912], [-0.0, 3.266, 6.912], [4.618, 2.167, 6.912], [1.539, 2.168, 6.912], [3.079, 4.396, 8.374], [0.0, 4.396, 8.374], [4.618, 1.07, 8.347], [1.539, 1.07, 8.347], [3.079, 0.053, 8.519], [0.0, 0.053, 8.518], [1.54, 5.452, 8.536], [4.618, 5.452, 8.536], [1.539, 6.873, 10.22], [4.618, 6.873, 10.22], [4.618, 1.465, 10.248], [1.539, 1.465, 10.248], [1.539, 4.362, 10.506], [4.618, 4.362, 10.506], [-0.0, 8.502, 11.294], [3.078, 8.502, 11.294], [0.0, 2.837, 11.596], [3.079, 2.837, 11.596], [0.0, 5.706, 11.912], [3.079, 5.706, 11.912], [1.539, 1.292, 13.028], [4.618, 1.292, 13.028], [1.539, 7.256, 13.13], [4.618, 7.256, 13.13], [1.539, 4.176, 13.249], [4.618, 4.176, 13.249], [-0.0, 2.725, 14.615], [-0.0, 8.608, 14.589], [-0.0, 5.696, 14.68], [3.078, 2.725, 14.615], [3.078, 8.608, 14.589], [3.078, 5.696, 14.68], [1.539, 4.178, 16.111], [1.539, 1.318, 16.11], [1.539, 7.175, 16.106], [4.618, 4.178, 16.111], [4.618, 1.318, 16.11], [4.618, 7.175, 16.106], [-0.0, 2.722, 17.6], [-0.0, 8.602, 17.627], [0.0, 5.7, 17.541], [3.078, 2.722, 17.6], [3.078, 8.602, 17.627], [3.079, 5.7, 17.541]]}}], "notes_on_the_results": {"notes": ["the search could add or remove atoms at the chemical potentials given, as if from a reservoir, and the interface energy includes what that gained; had the two crystals been their only source, with pure elements left over, the same cells would give 2.36 J/m², or less if those elements reacted in turn"]}, "run_times": ["structure search with the learned potential PET-MAD, 3 runs (72 to 150 atoms): 507 to 772 s each on 16 vCPUs (AMD EPYC).", "r²SCAN relaxation in our DFT code, 2 runs (72 to 150 atoms): 76 to 351 s each on 16 vCPUs (Intel Xeon).", "r²SCAN single point in our DFT code (72 atoms): 204 s on 16 vCPUs (Intel Xeon).", "r²SCAN single point in our DFT code (150 atoms): 216 s on 16 vCPUs (Intel Xeon)."]}